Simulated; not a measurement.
{"formula": "Sc5Ga2Sb2", "space_group": "Cmce", "property": "plasma frequency and Fermi velocity", "method": {"name": "r²SCAN", "program": "The DFT code and BoltzTraP2 26.3.1", "known_error": "In our tests on 28 metals, its plasma frequencies missed the measured ones by 13% in the median and were mostly too high, most of all in the magnets Fe and FeSn, at 1.7 and 2.6 times the measured."}, "notes": ["BoltzTraP2 interpolated the bands from 620 irreducible k-points. The sums over the Fermi surface are at 300 K, without spin–orbit coupling. The plasma frequency is Drude's, unscreened. All electrons are taken to have one mean free path λ, which isn't calculated. Correlations that make electrons heavier are left out.", "These are the figures of the magnetic order that is given, and can change much with that order."], "caution": "The crystal's structure or ground state is in some doubt; see the notes after the results.", "structure": {"cell": {"a": 14.41, "b": 7.448, "c": 7.454}, "sites": [["Sc", "4a", 0, 0, 0], ["Sc", "16g", 0.1275, 0.168, 0.3325], ["Ga", "8f", 0, 0.1279, 0.6266], ["Sb", "8d", 0.2058, 0, 0]], "relaxed_in": "r²SCAN", "starting_structure": "a calculated one from the Alexandria database"}, "values": {"plasma_frequency_eV": 1.21, "rms_fermi_velocity_1e5_m_per_s": 1.78, "resistivity_times_mean_free_path_1e-16_ohm_m2": 65.9, "lowest_plasma_frequency_eV": 0.82, "highest_plasma_frequency_eV": 1.44, "resistivity_times_mean_free_path_along_best_axis_1e-16_ohm_m2": 46.3, "resistivity_times_mean_free_path_along_worst_axis_1e-16_ohm_m2": 130, "spin_polarisation_of_current_percent": 68}, "ground_state": {"method": "r²SCAN", "program": "dft", "energy_above_hull_meV_per_atom": 0, "magnetic_order": "ferromagnetic", "kind_of_order_is_decided_in_this_method": false}, "notes_on_the_results": {"notes": ["The plasma frequency is 1.44 eV along c, 1.30 along b and 0.82 along a, with a root mean square of 1.21.", "The resistivity times λ is 46.3 × 10⁻¹⁶ Ω m² along c, 61.5 along b and 130 along a, with a harmonic mean of 65.9.", "The mean plasma frequency is 1.11 eV for the majority spin and 0.49 eV for the minority spin, which add in squares. In these sums the two spins have 0.33 and 0.07 states per eV and atom, with root-mean-square velocities of 1.79 and 1.73 × 10⁵ m/s. With one relaxation time, the current's spin polarisation is 68%, in favour of the majority spin.", "The remaining notes are on the crystal's structure and ground state.", "The magnetic order is undecided, since the lowest states are too close to rank with confidence. DFT often gives a metal weak moments that the real one lacks, so this one's may not be real."]}, "run_times": {"this_property": ["r²SCAN single point with band energies, 7 runs (18 atoms, 300 k-points, spin-polarised): from 59 s (bands at 42 k-points) to 2.5 min (bands at 620 k-points) on 16 vCPUs (AMD EPYC), summing to 12 min.", "BoltzTraP2, band interpolation and Boltzmann transport, 4 runs (18 atoms, 16 bands): from 3 s (42 irreducible k-points) to 6 s (620 irreducible k-points) on 4 vCPUs (Intel Xeon), summing to 19 s.", "Together these used 3.3 vCPU-hours."]}}